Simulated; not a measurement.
{"formula": "Ba2SrB6O12", "space_group": "R-3c", "property": "electric field gradients and quadrupole couplings", "method": {"name": "r²SCAN", "program": "dft", "known_error": "In our tests on 74 crystals, 83 quadrupole couplings of various elements lay typically 10% from the measured ones, and within 25% four times in five, though small ones can be far off."}, "notes": ["The gradients are for atoms at rest. Vzz is the tensor's principal value of largest size. A coupling is the size of eQVzz/h, for the isotope's tabulated quadrupole moment Q (Stone, IAEA, INDC(NDS)-0833, 2021). A site's number counts its element's sites in the structure's order.", "The remaining notes are on the crystal's structure and ground state.", "The gap in r²SCAN is typically 20 to 30% too narrow, by our tests."], "values": {"sites": {"Ba": {"Vzz_1e21_V_per_m2": 10.5, "asymmetry": 0.0, "isotope": "137Ba", "quadrupole_coupling_size_MHz": 59.8, "highest_NQR_line_MHz": 29.9}, "Sr": {"Vzz_1e21_V_per_m2": -9.25, "asymmetry": 0.0, "isotope": "87Sr", "quadrupole_coupling_size_MHz": 68.2, "highest_NQR_line_MHz": 11.4}, "B": {"Vzz_1e21_V_per_m2": 2.56, "asymmetry": 0.64, "Vzz_axis": "along c", "isotope": "11B", "quadrupole_coupling_size_MHz": 2.51, "highest_NQR_line_MHz": 1.34}, "O1": {"Vzz_1e21_V_per_m2": -6.17, "asymmetry": 0.29, "isotope": "17O", "quadrupole_coupling_size_MHz": 3.82, "highest_NQR_line_MHz": 1.13}, "O2": {"Vzz_1e21_V_per_m2": 7.71, "asymmetry": 0.49, "isotope": "17O", "quadrupole_coupling_size_MHz": 4.78, "highest_NQR_line_MHz": 1.37}}}, "structure": {"cell": {"a": 7.206, "c": 37.129}, "sites": [["Ba", "12c", 0, 0, 0.148], ["Sr", "6a", 0, 0, 0.25], ["B", "36f", 0.0398, 0.2146, 0.4599], ["O", "36f", 0.0063, 0.2612, 0.7954], ["O", "36f", 0.0381, 0.2077, 0.5412]], "relaxed_in": "r²SCAN", "starting_structure": "a guess, made by putting other elements into another crystal's structure, and relaxing or resizing it with learned potentials"}, "ground_state": {"method": "r²SCAN", "program": "dft", "energy_above_hull_meV_per_atom": 2, "magnetic_order": "none"}, "notes_on_the_results": {"notes": ["By Löwdin's projections, B's p orbital along the axis of Vzz holds 0.53 electrons, and the two across it 0.63 each on average. These counts move charge from anions to cations, so they compare only between sites with like neighbours, and to about 0.03 electron. In our tests an imbalance of under 0.2 electron followed the gradient poorly."]}, "run_times": {"this_property": ["r²SCAN single point with electric field gradients (42 atoms, 75 k-points): 10 s on 16 vCPUs (AMD EPYC).", "r²SCAN single point (42 atoms, 75 k-points): 15 s on 16 vCPUs (AMD EPYC).", "Together these used 6.7 vCPU-minutes."]}}